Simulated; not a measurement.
{"material": "amorphous SiO₂/largely crystalline HfO₂ with an oxide layer of 50% Ba and 50% W", "family": "dipole layers between amorphous silica and largely crystalline hafnia", "design": {"dopant": "Ba", "codopant": "W", "share": 50}, "added_cations_1e14_per_cm2": {"Ba": 3.63, "W": 3.63}, "method": "Learned potentials made this structure. NEP89 quenched the two films, and PET-MAD relaxed them, and then, with every mass set to 25 u, melted the middle of the stack at 5000 K, held it at 3200 K for 4.5 ps, cooled it to 1400 K in 9 ps and then to 100 K, and relaxed it. r²SCAN at 500 eV (PAW, Γ point, dipole correction) then relaxed it for up to 12 steps, towards 0.12 eV/Å. Atoms tagged 0 stayed where the potentials put them, and those tagged 2 moved as one body. The undoped stacks' and crystalline oxides' values were calculated beforehand in the DFT code, with the same PAW files. A threshold shift is the vacuum step of a blank, which is the same stack with a layer of HfO₂, less this stack's.", "check_against_measurements": "This method missed its check: for six elements, differences between mean shifts were 0.32 V off, where 0.25 was allowed and predicting no change gives 0.44. That supports a large change's direction, and not its size. The other quantities are unchecked. No measured shift was compared for Ba. No measured shift was compared for W.", "limits": "There is no silicon channel, gate metal or fixed charge, and the layer was put at the interface by hand. The potentials have no explicit long-range electrostatics. PET-MAD's energies favour large dipoles more than r²SCAN's do, so it probably exaggerates differences between layers. The slab's free faces can set its gap. The melt's height is fixed by an assumed volume for each oxide, which the added thickness mostly repeats.", "note": "This is one small glass. Its step scatters from glass to glass by 0.6 to 1.2 V, depending on the layer, so only the mean of many is a prediction. A state's shares are as the DFT code divides it among the atoms, and another division would give other shares.", "zero_of_the_shifts": "The blank only adds HfO₂ to HfO₂, which should shift nothing, yet its vacuum step lies 0.26 ± 0.05 V from that of the stack with no layer, for an unknown cause. So the zero of these shifts is unsure by about that much, and those from the blank were mostly more negative than the measured ones.", "threshold_shift_of_all_cells_V": {"mean": -0.804, "standard_error": 0.086, "cells": 128, "mean_from_the_stack_with_no_layer": -0.54}, "r2SCAN": {"vacuum_step_hafnia_less_silica_eV": -1.468, "slab_gap_eV": 2.859, "highest_filled_state_shares": {"Si": 0.04, "O": 0.95, "Hf": 0.0, "W": 0.0, "Ba": 0.0}, "lowest_empty_state_shares": {"Si": 0.02, "O": 0.39, "Hf": 0.02, "W": 0.56, "Ba": 0.01}, "threshold_shift_V": 0.847, "largest_force_left_eV_per_angstrom": 0.114, "dopants": {"Ba": {"effective_coordination_number": 6.22, "oxygen_bond_angstrom": 2.739, "share_of_its_oxygens_on_Si": 0.54, "share_of_its_oxygens_on_Hf": 0.21}, "W": {"effective_coordination_number": 4.49, "oxygen_bond_angstrom": 1.827, "share_of_its_oxygens_on_Si": 0.11, "share_of_its_oxygens_on_Hf": 0.5}}, "Si_O_Si_bridges": 47, "oxygens_on_one_Si": 4, "O_O_bonds": 0}, "structure_from_the_learned_potentials": {"cell_angstrom": [10.5, 10.5, 31.0], "elements": "Si O O Si Si O O O O Si O O O Si O Si O Si O O O O Si O Si Si Si Si O O Si O O O Si Si Si Si O O O O Si O O O Si O O O O O O O O Si O O O O O O O O O Si O Si O Si O Si O O O Hf O O Hf O Hf Hf Hf O O Hf Hf O Hf O O O Hf O Hf O O O O O Hf Hf O O Hf O Hf O O O O O O Hf Hf O O Hf O O O O O Hf O Hf O O O Hf O Hf O O O Hf Hf O O Hf O O O O W O O O O O O O Ba O O O Ba O O W O W O O O Ba Ba W", "tags": "011110101110101011011100011100110011010010000101001111111101111000100001212211212121211222211211112122212211112111122122121122222212211212112121111111111111111111111111", "positions_angstrom": [[6.169, 8.598, 8.862], [0.013, 0.79, 13.438], [9.634, 3.062, 10.206], [8.261, 9.594, 10.393], [7.217, 3.049, 13.349], [3.147, 6.063, 7.103], [1.988, 6.442, 12.938], [7.966, 6.501, 6.36], [5.416, 8.113, 10.203], [6.008, 0.56, 11.869], [9.188, 8.093, 15.119], [3.481, 0.656, 8.523], [7.181, 3.998, 10.582], [1.668, 5.991, 7.793], [4.212, 2.103, 14.614], [1.436, 3.488, 6.494], [5.185, 8.792, 17.948], [1.36, 1.527, 13.113], [7.749, 8.847, 9.054], [3.549, 4.85, 14.484], [5.145, 1.005, 10.578], [5.116, 0.019, 13.138], [9.06, 3.06, 6.84], [9.16, 4.525, 7.484], [2.323, 1.757, 8.71], [8.728, 4.027, 11.112], [6.136, 4.913, 11.421], [1.973, 6.456, 10.946], [2.502, 4.258, 5.481], [5.231, 5.897, 5.703], [9.6, 6.95, 10.307], [8.674, 3.595, 12.707], [0.892, 1.212, 9.232], [1.892, 6.64, 9.273], [4.841, 6.969, 11.267], [3.315, 3.349, 13.946], [6.396, 6.218, 6.847], [3.974, 0.498, 14.184], [6.425, 4.864, 7.784], [9.197, 1.808, 7.873], [7.316, 2.716, 14.889], [5.918, 7.503, 7.703], [6.14, 3.351, 7.207], [2.119, 2.193, 7.158], [5.834, 2.175, 8.277], [2.963, 2.866, 9.707], [3.899, 4.96, 6.13], [3.272, 7.417, 11.064], [10.445, 3.09, 5.899], [4.702, 3.563, 6.458], [2.562, 0.392, 13.375], [1.413, 2.228, 11.662], [0.528, 7.234, 11.074], [1.824, 4.813, 11.036], [4.704, 5.305, 10.781], [2.476, 3.374, 11.156], [6.583, 6.471, 11.597], [9.114, 0.44, 10.103], [7.493, 2.953, 6.325], [3.605, 3.283, 12.343], [9.199, 5.558, 11.041], [8.996, 8.304, 11.059], [1.772, 2.771, 14.161], [9.209, 6.753, 8.691], [0.376, 6.528, 6.873], [5.028, 0.92, 8.941], [7.09, 9.936, 11.466], [9.854, 1.72, 9.356], [5.696, 10.062, 8.441], [9.309, 6.097, 7.243], [1.32, 4.409, 7.854], [3.295, 6.402, 13.865], [7.368, 10.24, 23.701], [0.331, 10.036, 16.211], [2.114, 2.505, 25.467], [5.619, 3.876, 23.992], [6.176, 4.271, 12.96], [8.107, 10.451, 16.481], [3.87, 6.46, 25.094], [0.696, 7.346, 20.357], [2.118, 3.875, 23.994], [5.456, 8.302, 20.046], [9.118, 9.126, 23.994], [0.416, 9.96, 19.909], [5.621, 5.315, 25.518], [7.314, 0.243, 21.381], [0.234, 5.464, 20.98], [7.367, 7.714, 23.51], [0.37, 6.462, 25.094], [0.365, 7.714, 23.51], [9.118, 7.756, 25.467], [5.671, 1.448, 21.709], [2.172, 8.67, 19.748], [5.62, 0.065, 25.517], [2.407, 3.1, 20.123], [6.956, 5.532, 16.453], [9.479, 2.669, 18.089], [7.247, 4.247, 20.104], [2.115, 7.755, 25.469], [7.378, 9.226, 19.987], [2.117, 9.126, 23.996], [7.37, 6.461, 25.094], [3.863, 7.714, 23.511], [0.283, 4.574, 16.522], [0.368, 1.212, 25.092], [0.368, 10.239, 23.704], [0.43, 0.677, 21.565], [5.584, 4.248, 21.971], [8.989, 1.413, 21.492], [2.085, 4.624, 21.813], [0.364, 2.463, 23.508], [4.052, 4.422, 20.06], [0.381, 2.586, 20.374], [7.376, 5.553, 21.607], [9.393, 8.461, 20.173], [9.118, 0.064, 25.518], [3.862, 2.463, 23.508], [5.611, 2.974, 20.287], [0.37, 4.99, 23.705], [2.119, 0.064, 25.518], [2.139, 9.584, 21.839], [5.616, 2.506, 25.463], [5.58, 9.432, 21.849], [3.976, 5.697, 21.57], [2.121, 5.313, 25.519], [3.869, 1.212, 25.092], [9.115, 2.506, 25.463], [3.868, 4.99, 23.704], [5.616, 7.756, 25.466], [9.118, 3.877, 23.992], [3.992, 1.837, 19.819], [7.369, 1.213, 25.09], [3.868, 10.239, 23.704], [5.769, 6.751, 21.457], [5.59, 3.682, 18.09], [5.618, 9.127, 23.993], [3.885, 0.426, 21.518], [7.364, 2.466, 23.507], [2.616, 8.496, 17.774], [8.832, 2.91, 20.087], [9.119, 5.315, 25.518], [9.142, 4.247, 21.863], [7.369, 4.992, 23.702], [8.886, 6.73, 21.082], [5.784, 5.467, 17.726], [5.594, 8.071, 15.535], [6.347, 6.596, 18.998], [1.829, 2.791, 18.121], [9.16, 9.505, 21.89], [3.978, 10.158, 15.591], [4.328, 6.321, 17.141], [3.54, 7.242, 20.354], [9.739, 2.179, 15.447], [9.366, 8.294, 18.11], [7.173, 1.649, 19.691], [2.236, 1.619, 21.61], [0.692, 8.67, 13.392], [3.034, 7.452, 15.115], [9.651, 4.803, 19.364], [9.348, 9.181, 16.527], [1.493, 4.914, 19.383], [4.136, 8.356, 16.503], [3.932, 9.744, 19.913], [4.639, 6.876, 13.035], [6.844, 1.798, 12.42], [5.954, 1.33, 16.944], [7.15, 6.733, 14.083], [0.385, 3.918, 18.119]]}, "structure_after_r2SCAN": {"cell_angstrom": [10.5, 10.5, 31.0], "elements": "Si O O Si Si O O O O Si O O O Si O Si O Si O O O O Si O Si Si Si Si O O Si O O O Si Si Si Si O O O O Si O O O Si O O O O O O O O Si O O O O O O O O O Si O Si O Si O Si O O O Hf O O Hf O Hf Hf Hf O O Hf Hf O Hf O O O Hf O Hf O O O O O Hf Hf O O Hf O Hf O O O O O O Hf Hf O O Hf O O O O O Hf O Hf O O O Hf O Hf O O O Hf Hf O O Hf O O O O W O O O O O O O Ba O O O Ba O O W O W O O O Ba Ba W", "tags": "011110101110101011011100011100110011010010000101001111111101111000100001212211212121211222211211112122212211112111122122121122222212211212112121111111111111111111111111", "positions_angstrom": [[6.169, 8.598, 8.862], [0.025, 1.05, 13.444], [9.654, 3.067, 10.197], [8.261, 9.604, 10.387], [7.191, 3.188, 13.286], [3.147, 6.063, 7.103], [2.088, 6.579, 12.925], [7.966, 6.501, 6.36], [5.396, 8.228, 10.207], [6.052, 0.646, 11.842], [9.43, 8.668, 14.882], [3.481, 0.656, 8.523], [7.22, 4.041, 10.488], [1.668, 5.991, 7.793], [4.312, 2.325, 14.503], [1.436, 3.488, 6.494], [5.68, 9.165, 17.606], [1.392, 1.729, 13.11], [7.749, 8.847, 9.054], [3.68, 5.027, 14.413], [5.176, 1.052, 10.559], [5.122, 0.139, 13.072], [9.06, 3.06, 6.84], [9.16, 4.525, 7.484], [2.323, 1.757, 8.71], [8.749, 4.062, 11.067], [6.163, 4.98, 11.29], [1.988, 6.519, 10.945], [2.502, 4.258, 5.481], [5.231, 5.897, 5.703], [9.623, 6.975, 10.295], [8.675, 3.677, 12.668], [0.892, 1.212, 9.232], [1.892, 6.64, 9.273], [4.848, 7.025, 11.185], [3.403, 3.551, 13.848], [6.396, 6.218, 6.847], [4.044, 0.734, 14.113], [6.425, 4.864, 7.784], [9.197, 1.808, 7.873], [7.282, 2.935, 14.838], [5.918, 7.503, 7.703], [6.14, 3.351, 7.207], [2.119, 2.193, 7.158], [5.834, 2.175, 8.277], [2.966, 2.92, 9.65], [3.899, 4.96, 6.13], [3.278, 7.494, 11.004], [10.445, 3.09, 5.899], [4.702, 3.563, 6.458], [2.604, 0.609, 13.361], [1.453, 2.324, 11.617], [0.544, 7.312, 11.059], [1.809, 4.887, 11.056], [4.713, 5.379, 10.676], [2.501, 3.462, 11.096], [6.638, 6.525, 11.389], [9.123, 0.434, 10.093], [7.493, 2.953, 6.325], [3.661, 3.419, 12.247], [9.265, 5.579, 11.028], [8.967, 8.303, 11.074], [1.851, 3.011, 14.086], [9.209, 6.753, 8.691], [0.376, 6.528, 6.873], [5.028, 0.92, 8.941], [7.124, 9.981, 11.489], [9.854, 1.72, 9.356], [5.696, 10.062, 8.441], [9.309, 6.097, 7.243], [1.32, 4.409, 7.854], [3.436, 6.564, 13.803], [8.068, 11.027, 23.348], [0.664, 10.594, 15.993], [2.814, 3.292, 25.114], [6.318, 4.663, 23.639], [6.173, 4.386, 12.833], [8.428, 11.025, 16.368], [4.57, 7.247, 24.742], [1.364, 8.026, 20.024], [2.818, 4.662, 23.641], [6.13, 8.939, 19.685], [9.817, 9.913, 23.641], [1.083, 10.646, 19.581], [6.321, 6.101, 25.165], [8.003, 0.928, 21.032], [0.92, 6.142, 20.586], [8.066, 8.501, 23.157], [1.07, 7.248, 24.742], [1.065, 8.5, 23.157], [9.818, 8.543, 25.114], [6.355, 2.152, 21.392], [2.823, 9.348, 19.461], [6.32, 0.852, 25.164], [3.119, 3.795, 19.749], [7.539, 6.122, 16.058], [10.212, 3.279, 17.775], [7.961, 4.898, 19.754], [2.815, 8.542, 25.116], [8.023, 9.899, 19.649], [2.817, 9.912, 23.643], [8.07, 7.248, 24.741], [4.563, 8.5, 23.158], [0.918, 5.201, 16.148], [1.068, 1.999, 24.739], [1.068, 11.026, 23.351], [1.138, 1.405, 21.213], [6.291, 4.958, 21.615], [9.694, 2.12, 21.182], [2.784, 5.337, 21.445], [1.064, 3.25, 23.155], [4.771, 5.105, 19.699], [1.095, 3.274, 20.036], [8.068, 6.233, 21.227], [10.063, 9.147, 19.845], [9.818, 0.851, 25.165], [4.561, 3.25, 23.155], [6.329, 3.644, 19.96], [1.07, 5.777, 23.352], [2.819, 0.85, 25.165], [2.838, 10.32, 21.495], [6.315, 3.293, 25.11], [6.246, 10.146, 21.49], [4.67, 6.38, 21.214], [2.821, 6.1, 25.166], [4.568, 1.999, 24.74], [9.815, 3.293, 25.11], [4.568, 5.776, 23.351], [6.316, 8.542, 25.113], [9.818, 4.664, 23.639], [4.71, 2.513, 19.438], [8.069, 1.999, 24.738], [4.567, 11.026, 23.351], [6.465, 7.448, 21.116], [6.336, 4.213, 17.782], [6.317, 9.914, 23.64], [4.593, 1.108, 21.138], [8.063, 3.252, 23.154], [3.068, 8.963, 17.533], [9.541, 3.571, 19.745], [9.819, 6.102, 25.165], [9.846, 4.96, 21.501], [8.069, 5.779, 23.349], [9.572, 7.405, 20.712], [6.449, 5.995, 17.406], [5.853, 8.612, 15.102], [7.001, 7.16, 18.656], [2.547, 3.447, 17.755], [9.815, 10.213, 21.542], [4.106, 10.461, 15.531], [4.894, 6.708, 16.868], [4.209, 7.942, 20.073], [9.786, 2.762, 15.265], [9.841, 8.839, 17.841], [7.883, 2.298, 19.392], [2.961, 2.335, 21.249], [0.939, 8.918, 13.213], [3.314, 7.669, 15.017], [10.348, 5.448, 18.978], [9.675, 9.759, 16.285], [2.185, 5.579, 18.993], [4.514, 8.657, 16.254], [4.624, 10.429, 19.512], [4.755, 6.998, 12.91], [6.878, 1.887, 12.393], [6.048, 1.657, 16.846], [7.439, 7.33, 13.644], [1.084, 4.554, 17.735]]}, "run_times": ["melt and quench of 2 cells with the learned potential PET-MAD, 64 runs (168 atoms): 2,217 to 6,016 s each on 4 vCPUs (AMD EPYC, Intel Xeon).", "r²SCAN relaxation, 128 runs (168 atoms): 144 to 1,282 s each on 16 vCPUs (AMD EPYC, Intel Xeon).", "HSE06 single point, 4 runs (168 atoms): 447 to 1,241 s each on 16 vCPUs (AMD EPYC, Intel Xeon)."]}